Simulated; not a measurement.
{"formula": "MnPdTe2", "space_group": "R3m", "property": "optical response and colour of a metal", "method": {"name": "r²SCAN+rVV10", "program": "dft", "known_error": "In our tests on 21 metals, its reflectance near 633 nm missed the measured one by 4 percentage points in the median, but by 19 to 28 in copper, TiN and AuAl₂, and in an earlier test by 38 in VN."}, "notes": ["The spectrum is that of independent particles, without local fields or spin–orbit coupling. The free electrons' damping isn't calculated, but taken as 0.1 eV. The transitions between bands are smeared by 0.1 eV, and their lifetimes, which would smooth peaks and dips, are left out.", "A reflectance is a flat surface's at normal incidence, and the colour is that of its mirror reflection in daylight. They and ε are means over polarisations. The film is free-standing and has that mean ε, and the sunlight is AM1.5G. The sphere is far smaller than the wavelength, and a value for a range is a mean over photon energy. The dip is the lowest clear local minimum from 390 to 750 nm, and its place is only rough.", "These are the figures of the magnetic order that is given, and can change much with that order. The plasma energy and colour can be far off if the moments are false. Local fields would change ε most for light polarised perpendicular to its layers.", "The lowest plasmon is taken as the first energy at which ε₁ rises through zero with an ε₂ under 2, or under 5 if that zero is sharp. The strongest peak of energy loss can lie far higher. Over 8 eV ε₁ often grazes zero, so the plasmon can be many eV wide, and another zero could have counted. Its energy hasn't been tested against measurement.", "The remaining notes are on the crystal's structure and ground state.", "r²SCAN+rVV10 can give a metal moments that are too large, or that the real one lacks, and can choose the wrong order."], "structure": {"cell": {"a": 4.12, "c": 20.916}, "sites": [["Mn", "3a", 0, 0, 0], ["Pd", "3a", 0, 0, 0.2629], ["Te", "3a", 0, 0, 0.3931], ["Te", "3a", 0, 0, 0.8723]], "relaxed_in": "r²SCAN+rVV10", "starting_structure": "a calculated one from the Alexandria database"}, "values": {"unscreened_plasma_energy_of_free_electrons_eV": 3.47, "least_unscreened_plasma_energy_over_polarisations_eV": 2.38, "polarisation_of_plasmon_and_onset": "across c", "lowest_plasmon_eV": 15.42, "interband_onset_eV": null, "reflectance_percent": {"450 nm": 24, "550 nm": 34, "633 nm": 39, "650 nm": 39}, "permittivity_at_633_nm": {"ε1": 0.31, "ε2": 8.2}, "dip_in_reflectance": {"wavelength_nm": 410, "reflectance_percent": 21}, "interband_ε2": {"0.5 eV": 33, "0.75 eV": 24, "1 eV": 22, "1.25 eV": 16, "1.5 eV": 9.6, "2 eV": 7.9, "3 eV": 4.2, "5 eV": 7.2}, "colour_CIELAB": {"L*": 65, "a*": 3, "b*": 14, "C*": 15}, "sunlight_absorbed_by_an_opaque_piece_percent": 54, "daylight_through_a_10_nm_film_percent": 54, "width_of_hyperbolic_range_eV": 0.0, "absorption_of_a_small_sphere_in_water_um2_per_um3": {"400 to 700 nm": 25, "700 to 1350 nm": 11}, "mean_interband_ε2_from_800_to_2500_nm": 20}, "ground_state": {"method": "r²SCAN+rVV10", "program": "dft", "energy_above_hull_meV_per_atom": 105, "magnetic_order": "ferromagnetic"}, "notes_on_the_results": {"notes": ["The free electrons' plasma energy is 3.47 eV (3.9 across c and 2.4 along c). The plasmon is given for light polarised across c, where the crystal conducts best. That polarisation's ε₁ first rises through zero at 2.35 eV, but with an ε₂ of 5.1 that is too damped to count as a plasmon. The lowest zero that is sharp, or has little loss, is the plasmon at 15.42 eV.", "Up to 8 eV, the mean ε₂ of the transitions between bands has local peaks of 33 at 0.5 eV, 6.9 at 3.4 eV and 8.0 at 4.8 eV. For light polarised across c, the ε₂ of the transitions between bands is already over 1 at 0.3 eV, the lowest energy that is looked at, so no onset is given. A clear window, in which it stays under 1 just above the plasmon, is looked for only where the plasmon lies under 5 eV.", "At 633 nm, by axis, ε is −1.0 + 7.5i across c and 3.0 + 9.6i along c. Depending on the polarisation, it reflects 41% across c and 37% along c, a contrast of 4 points.", "Between 0.5 and 5 eV, a small sphere of it in water absorbs with its most prominent peak at 2.28 eV, where its cross-section for each volume is 29 μm² per μm³ and ε is −0.44 + 5.5i for the polarisation that absorbs most. By 5 eV that cross-section has risen further, to 41. The sphere's plasmon needs ε₁ near −3.5 and a small ε₂.", "From 1.44 eV to 2.34 eV, ε₁ is negative for one polarisation and positive for another, and that is the widest of several such stretches. But to count as hyperbolic it has to be larger in size than ε₂ in both, and no such range is 0.05 eV wide. Within that stretch it comes nearest at 1.75 eV, where ε is −3.1 + 6.9i across c and 3.9 + 8.7i along c."]}, "run_times": {"this_property": ["r²SCAN+rVV10 single point with independent-particle optics (4 atoms, 2,048 k-points, 74 bands, k·p interpolation between the k-points, spin-polarised): 55 s on 16 vCPUs (AMD EPYC)."]}}